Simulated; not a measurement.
{"formula": "Li3Cr2ZrS6", "space_group": "C2/m", "property": "plasma frequency and Fermi velocity", "method": {"name": "r²SCAN", "program": "The DFT code and BoltzTraP2 26.3.1", "known_error": "In our tests on 28 metals, its plasma frequencies missed the measured ones by 13% in the median and were mostly too high, most of all in the magnets Fe and FeSn, at 1.7 and 2.6 times the measured."}, "notes": ["BoltzTraP2 interpolated the bands from 424 irreducible k-points. The sums over the Fermi surface are at 300 K, without spin–orbit coupling. The plasma frequency is Drude's, unscreened. All electrons are taken to have one mean free path λ, which isn't calculated. Correlations that make electrons heavier are left out.", "These are the figures of the magnetic order that is given, and can change much with that order.", "The remaining notes are on the crystal's structure and ground state.", "Without a U, r²SCAN can turn an insulating sulfide or selenide with moments into a metal, as r²SCAN did GaV₄S₈ in our tests, though most such metals had no gap in HSE06 either.", "r²SCAN can give a metal moments that are too large, or that the real one lacks, and can choose the wrong order."], "values": {"plasma_frequency_eV": 1.1, "rms_fermi_velocity_1e5_m_per_s": 1.35, "resistivity_times_mean_free_path_1e-16_ohm_m2": 58.8, "lowest_plasma_frequency_eV": 0.77, "highest_plasma_frequency_eV": 1.26, "resistivity_times_mean_free_path_along_best_axis_1e-16_ohm_m2": 45.4, "resistivity_times_mean_free_path_along_worst_axis_1e-16_ohm_m2": 106}, "structure": {"cell": {"a": 6.186, "b": 10.812, "c": 6.385, "beta": 108.4}, "sites": [["Li", "2a", 0, 0, 0], ["Li", "4g", 0, 0.333, 0], ["Cr", "4h", 0, 0.1686, 0.5], ["Zr", "2d", 0, 0.5, 0.5], ["S", "4i", 0.2363, 0, 0.7342], ["S", "8j", 0.2456, 0.1703, 0.266]], "relaxed_in": "r²SCAN", "starting_structure": "a calculated one from the Alexandria database"}, "ground_state": {"method": "r²SCAN", "program": "dft", "energy_above_hull_meV_per_atom": 41, "magnetic_order": "antiferromagnetic"}, "notes_on_the_results": {"notes": ["The plasma frequency is 1.26 eV at 7° from the normal to the bc plane, 1.20 along b and 0.77 at 7° from c, with a root mean square of 1.10. On their own k-mesh, these sums have 0.43 states per eV and atom at the Fermi level.", "The resistivity times λ is 45.4 × 10⁻¹⁶ Ω m² at 6° from the normal to the bc plane, 51.1 along b and 106 at 6° from c, with a harmonic mean of 58.8.", "The remaining notes are on the crystal's structure and ground state.", "The ground state's Fermi level lies about 0.2 eV above a gap of about 1.5 eV, with 2 electrons between them for every 24 atoms."]}, "run_times": {"this_property": ["r²SCAN single point with band energies, 5 runs (24 atoms, 256 k-points, spin-polarised): from 59 s (bands at 72 k-points) to 2.0 min (bands at 320 k-points) on 16 vCPUs (Intel Xeon), summing to 7.6 min.", "BoltzTraP2, band interpolation and Boltzmann transport, 3 runs (24 atoms, 10 bands): from 3 s (72 irreducible k-points) to 3 s (424 irreducible k-points) on 4 vCPUs (AMD EPYC), summing to 9 s.", "Together these used 2.0 vCPU-hours."]}}